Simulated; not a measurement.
{"formula": "Sc", "space_group": "P6_3/mmc", "property": "sound speeds, the Debye temperature, and rough estimates of the thermal conductivity", "method": {"name": "Christoffel's equation for sound, starting from the crystal as relaxed in vdW-DF2", "program": "VASP 6.6.1", "run_in": "vdW-DF2", "by_quantity": ["Debye temperature, longitudinal speed of sound, transverse speed of sound: vdW-DF2, from the elastic constants"], "in_general": "The elastic constants, from strained cells in the ground state's own method, give the speeds and the Debye temperature. Cahill's model gives the conductivity of a glass, and Slack's formula a rough one for the crystal, with no scattering calculated and the anharmonicity guessed from Poisson's ratio. In our test on 51 measured crystals, with r²SCAN's elastic constants, Slack's was typically off by a factor of 2.6, either way. The ground state's own program gives the stresses. Our own scripts fit the elastic constants to them, and apply the published formulas."}, "structure": {"cell": {"a": 3.337, "c": 5.177}, "sites": [["Sc", "2c", "1/3", "2/3", 0.25]], "relaxed_in": "vdW-DF2", "starting_structure": "a measured one from the Crystallography Open Database"}, "values": {"longitudinal_sound_speed_of_a_polycrystal_in_km/s": 5.62, "shear_sound_speed_of_a_polycrystal_in_km/s": 3.2, "Debye_mean_of_the_sound_speeds_in_km/s": 3.55, "highest_sound_speed_in_any_direction_in_km/s": 5.75, "lowest_sound_speed_in_any_direction_in_km/s": 3.1, "acoustic_impedance_of_a_polycrystal_in_MRayl": 16.8, "Debye_temperature_from_the_elastic_constants_in_K": 362, "least_lattice_thermal_conductivity_at_300_K_by_Cahill's_model_in_W/(m_K)": 0.71, "lattice_thermal_conductivity_at_300_K_by_Slack's_formula_in_W/(m_K)": null}, "notes_on_the_results": {"notes": ["Sound, from the elastic constants by VASP's vdW-DF2: in a polycrystal 5.62 km/s lengthwise and 3.20 in shear, from a bulk modulus of 53.8 GPa, a shear modulus of 30.5 GPa and a density of 2.99 g/cm³. Its acoustic impedance is 16.8 MRayl.", "The three waves' speeds in km/s are 5.70, 3.17 and 3.10 along a; 5.75, 3.10 and 3.10 along c. Over all directions they range from 3.10 to 5.75.", "Debye temperature: 362 K, from a mean speed of 3.55 km/s, which is over the single crystal's directions and weights the slowest waves most.", "Cahill's model gives 0.71 W/(m K) at 300 K for the conductivity that its lattice would have as a glass, which is roughly the least that it could have.", "In vdW-DF2 it is a metal, whose electrons carry and scatter heat, so Slack's estimate is left out."]}, "run_times": {"this_calculation": ["The learned potential PET-OMat, finite-difference Hessian to precondition DFT's relaxation, 4 runs (2 atoms): 1 to 8 s each on 4 vCPUs (AMD EPYC), summing to 18 s.", "VASP, vdW-DF2 relaxation in a fixed cell for the elastic constants, 4 runs (2 atoms, 9,216 k-points): from 54 s (1 step) to 7.3 min (3 steps) on 16 vCPUs (AMD EPYC), summing to 15 min.", "Together these used 4.0 vCPU-hours."]}}